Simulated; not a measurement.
{"material": "amorphous Al₃₂Y₃₀Hf₂₉Sc₉ oxide", "family": "amorphous high-κ oxides", "design": {"base": "Al", "second": "Y", "second_percent": 30, "third": "Sc", "third_percent": 9, "fourth": "Hf", "fourth_percent": 29, "nitrogen": 0}, "nominal_atomic_percent": {"Al": 12.1, "Hf": 10.96, "O": 62.19, "Sc": 3.4, "Y": 11.34}, "method": "The learned potential PET-MAD-S 1.6 cooled 6 melts of about 100 atoms (starting temperature 3800 to 4500 K) at 84 to 98 K/ps, with its pressure corrected to DFT's, to 45% of their starting temperature, and then to 300 K in a few ps. r²SCAN+rVV10 then relaxed each glass's atoms and volume at 0 K. Springs kept the hot anions from pairing. So fast a quench leaves more disorder than a real glass has, and the composition may really crystallise or unmix. VASP then calculated the cells in r²SCAN+rVV10 at one k-point, without spin. A cell counts as relaxed if no force is over 0.15 eV/Å. A learned potential proposes how the ions follow a strain or a field, and directions in which it slides are pinned. That can leave one cell's modulus a fifth too high. The moduli are Voigt's averages, an upper bound. Neighbours are counted within 1.32 times the cation's usual distance to its three nearest anions, and their means are over the cations. The mean bond length averages each kind of bond's median. The formation energy is from the elements' crystals and molecules, whose runs had their own cutoff and k-meshes, with no correction. The electrons' responses are plain r²SCAN's. The spectrum is of independent electrons on a finer mesh, with the empty bands raised by HSE06's shift. Tauc's line is fitted where α is 30,000 to 200,000 per cm, and no gap is given where it ends well below the cells' lowest transitions. The index is at 633 nm, from ε∞ in a finite field, with that spectrum's dispersion.", "check_against_measurements": {"summary": "Against measurements on dense films and bulk glasses of oxides and oxynitrides, this method's mean error, and its root-mean-square error in a change, were: density 1% low and 5% (45 cases); Young's modulus 18% low and 21% (29 cases); index 1% high and 3% (34 cases); dielectric constant κ 3% low and 37% (76 cases); Tauc gap 13% low and 23% (31 cases, and 1 with no value). Over amorphous materials of all sorts, they were 1% high and 2% for 50 bond lengths, and 1% high and 13% for 53 coordination numbers. No formation energy or thermal conductivity was compared.", "properties": {"density": {"bar": "met", "least_change_taken_as_resolved": "12%"}, "Young's modulus": {"bar": "missed, with an error in a change of 21% (23% among films), against a bar of 11% and 64% for predicting no change", "least_change_taken_as_resolved": "26%"}, "refractive index": {"bar": "missed, with an error in a change of 4.1% among films, against a bar of 3.5% and 19% for predicting no change", "least_change_taken_as_resolved": "7%"}, "dielectric constant κ": {"bar": "missed, with an error in a change of 37% (45% among films), against a bar of 15% and 90% for predicting no change", "least_change_taken_as_resolved": "57%"}, "Tauc gap": {"bar": "missed, with an error in a change of 23%, against a bar of 9% and 39% for predicting no change", "least_change_taken_as_resolved": "26%"}, "mean bond length": {"bar": "missed, with an error in a change of 2.7% among films, against a bar of 2% and 22% for predicting no change", "least_change_taken_as_resolved": "4%"}, "mean coordination number": {"bar": "missed, with an error in a change of 13% (15% among films), against a bar of 10% and 69% for predicting no change", "least_change_taken_as_resolved": "17%"}}}, "density_g_per_cm3": {"mean": 5.94, "standard_error": 0.042, "cells": 6}, "youngs_modulus_gpa": {"mean": 132.008, "standard_error": 2.889, "cells": 6}, "refractive_index": {"mean": 1.941, "standard_error": 0.01, "cells": 4}, "static_dielectric_constant": {"mean": 16.55, "standard_error": 0.696, "cells": 4}, "tauc_gap_ev": {"mean": 5.688, "standard_error": 0.061, "cells": 4}, "mean_coordination": {"mean": 5.814, "standard_error": 0.076, "cells": 6}, "mean_bond_length_angstrom": {"mean": 2.101, "standard_error": 0.004, "cells": 6}, "formation_energy_ev_per_atom": {"mean": -3.63, "standard_error": 0.007, "cells": 6}, "reuss_lower_bound_on_youngs_modulus_gpa": 120.242, "neighbours": {"Al": {"O": {"number": 4.528, "median_distance_angstrom": 1.798}}, "Hf": {"O": {"number": 6.197, "median_distance_angstrom": 2.104}}, "O": {"Al": {"number": 0.876, "median_distance_angstrom": 1.798}, "Hf": {"number": 1.099, "median_distance_angstrom": 2.104}, "Sc": {"number": 0.317, "median_distance_angstrom": 2.131}, "Y": {"number": 1.239, "median_distance_angstrom": 2.304}}, "Sc": {"O": {"number": 5.9, "median_distance_angstrom": 2.131}}, "Y": {"O": {"number": 6.779, "median_distance_angstrom": 2.304}}}, "spectrum": {"note": "Near and below the gap it includes the defect states that so fast a quench leaves.", "photon_energy_ev": [4.7, 5.2, 5.7, 6.2, 6.7, 7.2, 7.7, 8.2, 8.7], "epsilon_2": [0.0, 0.0, 0.02, 0.288, 1.012, 2.141, 3.223, 4.037, 4.404]}, "notes_on_the_results": {"remarks": ["HSE06's highest filled and lowest empty levels at Γ, which may be a defect's, lie 5.75, 5.41, 5.67, 5.48 eV apart in the cells. It puts the six levels on each side of the gap 1.16 eV further apart, on average, than r²SCAN does.", "Tauc's line is fitted to the cells' mean r²SCAN spectrum of independent electrons, raised by that much, where α is 30,000 to 200,000 cm⁻¹. α first reaches 10,000 cm⁻¹ at 5.90 eV and 100,000 cm⁻¹ at 6.55 eV.", "The cells' own indices are 1.924, 1.966, 1.947, 1.929, and those cells' mean density is 5.968 g/cm³."]}, "run_times": ["melt and quench on the learned potential PET-MAD-S 1.6 (with VASP's single points, to correct its pressure), 6 runs (98 to 103 atoms): 7,911 to 9,289 s each on 4 vCPUs (AMD EPYC).", "r²SCAN+rVV10 relaxation in VASP, 6 runs (98 to 103 atoms): 396 to 869 s each on 16 vCPUs (AMD EPYC, Intel Xeon).", "r²SCAN response to a field in VASP, 4 runs (98 to 103 atoms): 1,201 to 2,262 s each on 16 vCPUs (AMD EPYC, Intel Xeon).", "r²SCAN+rVV10 force constants in VASP, 4 runs (98 to 103 atoms): 828 to 1,056 s each on 16 vCPUs (AMD EPYC).", "r²SCAN+rVV10 elastic constants in VASP, 6 runs (98 to 103 atoms): 950 to 3,260 s each on 16 vCPUs (AMD EPYC, Intel Xeon).", "HSE06 levels in VASP, 4 runs (98 to 103 atoms): 268 to 323 s each on 16 vCPUs (AMD EPYC).", "r²SCAN optical spectrum in VASP, 4 runs (98 to 103 atoms): 774 to 1,073 s each on 16 vCPUs (AMD EPYC)."]}